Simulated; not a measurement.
{"formula": "CsH2PO4", "space_group": "P2_1/m", "property": "relaxed structure and ground state", "method": {"name": "B3LYP", "program": "dft", "in_general": "The crystal is relaxed with density functional theory in a plane-wave PAW code, using B3LYP, a hybrid functional that was fitted to molecules, with a fifth of exact exchange, with spin. DFT starts from a learned potential's guess (PET-MAD or PET-OMat) where that lies near the starting structure, and from the starting structure too where the guess goes far. A few collinear magnetic orders are tried wherever a moment survives, and the relaxation keeps the starting symmetry unless such an order lowers it. All this is at 0 K, for perfectly ordered crystals, without zero-point energy, spin–orbit coupling, a Hubbard U or long-range dispersion forces. Here r²SCAN relaxes each crystal first and searches its magnetic orders. B3LYP then relaxes it again on a coarser k-mesh, and its energy is corrected to the usual mesh by the change that r²SCAN shows between the two. In HSE06, where we tested it, that leaves an error of about 2 meV per atom in an insulator, and up to 20 in a metal. Where both functionals give a crystal no moments and a gap of over 0.15 eV, and r²SCAN shows that the coarser mesh displaces its structure, that is corrected in the same way.", "caveats": ["In the real crystal, the H of each of the shortest hydrogen bonds lies in one of two places at random. Here it lies midway between them."]}, "structure": {"cell": {"a": 4.978, "b": 6.496, "c": 8.144, "beta": 109.01}, "sites": [["Cs", "2e", 0.448, 0.25, 0.7314], ["H", "2a", 0, 0, 0], ["H", "2e", 0.6895, 0.25, 0.3426], ["P", "2e", 0.0406, 0.25, 0.2291], ["O", "2e", 0.3565, 0.25, 0.3182], ["O", "2e", 0.9008, 0.25, 0.3786], ["O", "4f", 0.0711, 0.5544, 0.8798]], "relaxed_in": "B3LYP", "starting_structure": "a calculated one from the Materials Project", "before_relaxation": {"space_group": "P2_1/m", "cell": {"a": 4.949, "b": 6.589, "c": 8.039, "beta": 107.82}, "sites": [["Cs", "2e", 0.4494, 0.25, 0.7318], ["H", "2a", 0, 0, 0], ["H", "2e", 0.6723, 0.25, 0.345], ["P", "2e", 0.0316, 0.25, 0.2298], ["O", "2e", 0.3501, 0.25, 0.318], ["O", "2e", 0.8885, 0.25, 0.3828], ["O", "4f", 0.0796, 0.5555, 0.8802]]}}, "values": {"volume_Å3_per_atom": 15.56, "density_g_per_cm3": 3.07, "formation_energy_eV_per_atom": -1.909, "band_gap_eV": 7.01, "least_direct_gap_eV": 7.1, "magnetic_order": "none"}, "measured": ["Measured at an unlisted temperature, in space group P2_1: a = 4.883 Å, b = 6.372 Å, c = 7.906 Å and β = 107.73° (Itoh et al., Journal of the Physical Society of Japan 52, 2626, 1983; COD 1535907). That crystal had deuterium in place of hydrogen. The relaxed volume is 6.3% larger. The relaxed crystal is more symmetric than the measured one: its cell's shape differs by strains of up to 1.4%, and its atoms are displaced by up to 0.17 Å."], "notes_on_the_results": {"notes": ["Relaxed CsH₂PO₄: space group P2_1/m, 16 atoms in the primitive cell, 15.56 Å³ per atom, 3.07 g/cm³", "Neighbours: Cs has 12 O at 3.22 to 3.65 Å [1 more O at 4.19 Å]. H1 has 2 O at 1.20 Å (180° apart). H2 has 1 O at 1.00 Å, and faces 1 O at 1.60 Å (O–H···O 171°). P has 4 O (1 at 1.50, 2 at 1.55 and 1 at 1.59 Å). O1 has 1 P at 1.50 Å and 3 Cs (1 at 3.25 and 2 at 3.45 Å). O2 has 1 H at 1.00 Å, 1 P at 1.59 Å and 3 Cs (1 at 3.25 and 2 at 3.65 Å). O3 has 1 H at 1.20 Å, 1 P at 1.55 Å and 3 Cs (1 at 3.22, 1 at 3.53 and 1 at 3.54 Å). The shortest Cs–P distance is 3.93 Å.", "Formation energy: −1.909 eV per atom, from bcc Cs (space group Im-3m), H₂ molecules, black P (space group Cmce; measured enthalpies start from red P or else from white P, which lies higher) and O₂ molecules.", "Magnetism: no moments.", "r²SCAN had relaxed the crystal to 14.51 Å³ per atom.", "Band gap (B3LYP): 7.01 eV, indirect, from the zone-boundary point k = (0.5, 0, 0) to Γ. The least direct gap is 7.10 eV, at Γ. On this structure r²SCAN's gap is 5.67 eV, and its least direct gap is 5.76 eV. Here k is in the reciprocal axes of the conventional cell."]}, "run_times": {"this_calculation": ["The learned potential PET-MAD, first guess at the structure, which DFT may not use (16 atoms): 13 s on 4 vCPUs (Intel Xeon).", "r²SCAN single point, 2 runs (16 atoms): 4 s (16 k-points) and 8 s (40 k-points, spin-polarised) on 4 vCPUs (AMD EPYC).", "r²SCAN single point, 2 runs (16 atoms, 162 k-points): 5 to 13 s each on 16 vCPUs.", "r²SCAN relaxation (16 atoms, 40 k-points, 7 steps): 14 s on 16 vCPUs (AMD EPYC).", "B3LYP relaxation (16 atoms, 16 k-points, 7 steps): 26 s on 16 vCPUs (AMD EPYC).", "r²SCAN single point with band energies (16 atoms, 40 k-points, bands at 100 k-points): 10 s on 16 vCPUs (AMD EPYC).", "r²SCAN single point with band energies (16 atoms, 40 k-points, bands at 20 k-points): 7 s on 4 vCPUs (AMD EPYC).", "B3LYP single point with band energies (16 atoms, 24 k-points, bands at 1 k-point): 18 s on 16 vCPUs (Intel Xeon).", "Together these used 25 vCPU-minutes."]}}